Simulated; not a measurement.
{"formula": "Sr2PbO4", "space_group": "Pbam", "property": "relaxed structure and formation energy", "method": {"name": "r²SCAN", "program": "dft", "known_error": "On oxides and halides in our tests, it missed measured formation enthalpies by 0.07 eV per atom and volumes by 1% on average. Its competing phases and elements may have used any of our builds. Put on one zero, their energies agreed within 0.13 meV per atom in nine of ten, but about one magnetic run in fifty ended in another state."}, "notes": ["A learned potential took the relaxation's first steps, and DFT finished it. No distortion of lower symmetry was looked for, except any that an order of spins or orbitals brings, so the crystal may be unstable against one.", "The values with spin–orbit coupling rest on a further run, with no atom moved. All the others leave it out. In our tests on four compounds of Pb, formation energies lay 0.12 eV per atom below measured enthalpies on average without the coupling, and 0.03 below with it.", "The hull is built from a list of measured and predicted phases of these elements, in the same method. Most of those were relaxed by a learned potential and then loosely by DFT, which in a few left the potential's cell as it was.", "Without spin–orbit coupling, which lowers free atoms of Tl, Pb, Bi and Po, the cohesive energy is too high.", "A label such as O1 counts that element's sites, in the structure's order.", "The formation energy is relative to fcc Sr (ferromagnetic in r²SCAN, unlike the real metal; the moments lower that metal by about 8 meV per Sr atom), fcc Pb and O₂ molecules.", "The gap in r²SCAN is typically 20 to 30% too narrow, by our tests."], "values": {"formation_energy_eV_per_atom": -2.272, "energy_above_hull_meV_per_atom": 0, "cohesive_energy_eV_per_atom": 4.81, "band_gap_eV": 1.87, "gap_is_direct": false, "least_direct_gap_eV": 2.06, "density_g_per_cm3": 6.75, "volume_Å3_per_atom": 15.68, "magnetic_order": "none", "formation_energy_with_spin_orbit_eV_per_atom": -2.237, "band_gap_with_spin_orbit_eV": 1.88, "least_direct_gap_with_spin_orbit_eV": 2.06, "dimensions_of_bonding": 3, "is_polar": false, "nearest_neighbours_Å": {"Pb–O": 2.12, "Sr–O": 2.52}, "neighbours": {"Sr": "7 O at 2.52 to 2.87 Å", "Pb": "6 O (2 at 2.12 and 4 at 2.30 Å) [PbO₆ octahedron, angles 80 to 100°]", "O1": "2 Pb at 2.30 Å (100° apart) and 3 Sr (1 at 2.53, 1 at 2.66 and 1 at 2.87 Å)", "O2": "1 Pb at 2.12 Å and 4 Sr at 2.52 Å"}, "shortest_distances_of_other_pairs_Å": {"Sr–Sr": 3.39, "Pb–Pb": 3.51, "Sr–Pb": 3.65}, "lowest_mixture_of_other_formulas": [{"formula": "SrPbO3", "space_group": "Pnma", "share_of_atoms": 0.571, "formation_energy_eV_per_atom": -1.933, "structure_is_from": "the Materials Project"}, {"formula": "Sr6PbO8", "space_group": "Fm-3m", "share_of_atoms": 0.429, "formation_energy_eV_per_atom": -2.629, "structure_is_from": "Alexandria"}], "energy_above_that_mixture_meV_per_atom": -41}, "measured": ["Measured at an unlisted temperature: a = 6.155 Å, b = 10.060 Å and c = 3.498 Å (Naturwissenschaften 52, 492, 1965; COD 1528937). The relaxed volume is 1.3% larger. In the measured cell, the relaxed fractional coordinates put every atom within 0.06 Å of its measured place.", "The measured enthalpy of formation is −2.317 eV per atom, at 298 K, by solution calorimetry, taken here to be of the form with space group Pbam (Klein et al., Journal of Chemical Thermodynamics, 2002).", "The measured optical gap is about 1.75 eV, at room temperature, by diffuse reflectance, on a powder, taken here to be of the form with space group Pbam (Zhao et al., “A new Pb(IV)-based photocathode material Sr₂PbO₄ with good light harvesting ability”).", "A measured enthalpy of formation is usually for about 298 K, and from the elements in their standard states. It includes zero-point motion and the heat that the compound and its elements take up from 0 K, which a calculated formation energy leaves out.", "Measured: formation enthalpy -1565 kJ/mol (powder, 298.15 K, isoperibol solution calorimetry in 6M HCl).", "Measured: volume 15.47 Å³/atom (diffraction)."], "structure": {"cell": {"a": 6.168, "b": 10.132, "c": 3.512}, "sites": [["Sr", "4g", 0.0742, 0.3191, 0], ["Pb", "2b", 0, 0, 0.5], ["O", "4g", 0.2247, 0.0508, 0], ["O", "4h", 0.1329, 0.8072, 0.5]], "relaxed_in": "r²SCAN", "before_relaxation": {"source": "a measured one from the Crystallography Open Database", "space_group": "Pbam", "cell": {"a": 6.155, "b": 10.06, "c": 3.498}, "sites": [["Sr", "4g", 0.077, 0.319, 0], ["Pb", "2b", 0, 0, 0.5], ["O", "4g", 0.22, 0.05, 0], ["O", "4h", 0.14, 0.81, 0.5]]}}, "notes_on_the_results": {"notes": ["Through its 7 O, Sr shares faces with 2 Sr, edges with 3 Sr and 4 Pb, and corners with 6 Sr and 2 Pb. Through its 6 O, Pb shares edges with 8 Sr and 2 Pb, and corners with 4 Sr.", "Learned potentials relaxed some other structures of this formula and put them higher, and DFT didn't calculate them, so one may still be lower. The nearest are in space groups P4_2/ncm, Pccn and Cmce, and are estimated to lie about 50, 50 and 55 meV per atom higher.", "The relaxed crystal is itself among the listed phases, one from the Materials Project, and the Materials Project or the COD lists a sample in its space group.", "No moments survive from a start with parallel spins.", "The band gap is indirect, from the zone-boundary point k = (0, 0, 0.5) to Γ. The least direct gap lies at Γ. Here k is in the reciprocal axes of the conventional cell."]}, "run_times": {"relaxation_and_ground_state": ["r²SCAN single point, 2 runs (14 atoms): 4 s (24 k-points) and 7 s (48 k-points, spin-polarised) on 4 vCPUs (AMD EPYC 9R45).", "r²SCAN single point (14 atoms, 180 k-points): 8 s on 16 vCPUs (AMD EPYC).", "r²SCAN relaxation (14 atoms, 48 k-points, 4 steps): 12 s on 4 vCPUs (AMD EPYC 9R45).", "r²SCAN single point with band energies, 2 runs (14 atoms, 48 k-points): 8 s (bands at 8 k-points) and 12 s (bands at 84 k-points) on 4 vCPUs.", "r²SCAN+SOC single point with band energies (14 atoms, 24 k-points, bands at 14 k-points): 15 s on 4 vCPUs (AMD EPYC 9R45).", "Together these used 6.0 vCPU-minutes."]}}